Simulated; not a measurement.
{"formula": "FeCr2Te4", "space_group": "C2/m", "property": "surface energy and work function", "of": {"face": "(2 0 -1)", "termination": "Te, with Cr at 0.31 Å beneath it as cut"}, "method": {"name": "r²SCAN on a slab", "program": "dft", "known_error": "In our r²SCAN tests on four faces of Fe and Ni, work functions were 0.25 to 1.0 eV too low, and Fe's mean surface energy matched measurement; other magnets' are untested."}, "notes": ["The slab was started in the crystal's magnetic order, and no other was tried at the face.", "The surface stress is rough: in our test on one face of a metal, it went from 0.8 to 1.9 N/m with the mesh and the thickness.", "The moments are sizes, for each element's outermost atoms, however deep those lie. Each is within a sphere whose radius is about 0.4 of its atom's shortest bond, so a change in that bond at the face changes the value by that alone.", "The cut breaks 7.1 Cr–Te (2.80 Å) bonds per nm², for the two new faces together.", "The slab is bare and stoichiometric. A learned potential (PET-OMat) chose its cut and starting positions, from which r²SCAN relaxed it. A reconstruction may have been missed, and no other thickness was tried.", "The values leave out spin–orbit coupling.", "The remaining notes are on the crystal's structure and ground state.", "r²SCAN can give a metal moments that are too large, or that the real one lacks, and can choose the wrong order."], "caution": "Some of these results are doubtful; see the notes after them.", "values": {"surface_energy_J_per_m2": 0.29, "work_function_eV": 4.76, "tensile_surface_stress_averaged_over_directions_N_per_m": 0.7, "outer_atoms_move_out_from_slab_middle_A": {"Te": 0.0}, "moment_within_spheres_of_topmost_atoms_μB": {"Cr": 3.36, "Fe": 3.32}, "their_moment_within_spheres_in_the_crystal_μB": {"Cr": 3.28, "Fe": 3.24}}, "structure": {"cell": {"a": 13.922, "b": 4.091, "c": 6.976, "beta": 120.53}, "sites": [["Fe", "2a", 0, 0, 0], ["Cr", "4i", 0.2518, 0, 0.2612], ["Te", "4i", 0.1256, 0, 0.4597], ["Te", "4i", 0.3718, 0, 0.0379]], "relaxed_in": "r²SCAN", "starting_structure": "a calculated one from the Materials Cloud three-dimensional crystals database, as copied in the data set Massive Atomic Diversity", "slab": {"atoms": 14, "thickness_A": 12.1, "surface_cell": {"a": 4.09, "b": 7.21, "gamma": 73.5}}}, "ground_state": {"method": "r²SCAN", "program": "dft", "energy_above_hull_meV_per_atom": 52, "magnetic_order": "ferromagnetic"}, "notes_on_the_results": {"notes": ["The atoms of so soft a crystal can stay where the learned potential left them, with forces under the limit, so the outer atoms' moves are unsure."]}, "run_times": {"this_property": ["The learned potential PET-OMat, first guess at the structure, which DFT may not use (7 atoms): 14 s on 4 vCPUs (AMD EPYC).", "The learned potential PET-OMat, screening and relaxations of candidate slabs, 3 runs (at most 96 atoms): from 26 s (1 face) to 2.4 min (16 faces) on 16 vCPUs, summing to 3.4 min.", "r²SCAN relaxation in a fixed cell, 5 runs (spin-polarised, cell with vacuum): from 38 s (14 atoms, 45 k-points, 5 steps) to 4.3 min (28 atoms, 25 k-points, 6 steps) on 16 vCPUs (AMD EPYC), summing to 12 min.", "r²SCAN single point, 10 runs (spin-polarised): from 53 s (14 atoms, 112 k-points, cell with vacuum) to 4.5 min (28 atoms, 56 k-points, cell with vacuum) on 16 vCPUs (AMD EPYC), summing to 23 min.", "Together these used 10 vCPU-hours.", "These runs were for 5 cuts of its faces together."]}}